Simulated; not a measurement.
{"formula": "K2PuBr6", "space_group": "C2/m", "property": "magnetic ordering temperature, exchange couplings and magnons", "method": {"name": "r²SCAN+U (U = 1 eV on Pu) fit to collinear orders' energies, with a classical Monte Carlo", "program": "The DFT code and UppASD 6.0.2", "known_error": "Our tests had too few crystals with such spins to give its error."}, "notes": ["The couplings are from the energies of collinear orders, with the relaxed crystal held. 14 runs were made, in cells of up to 36 atoms. The k-meshes have 9 to 18 points.", "The Curie–Weiss temperature is much rougher than an ordering temperature, and can have the wrong sign where couplings compete.", "With the same couplings, quantum spins S would have mean-field and Curie–Weiss temperatures (S + 1)/S times as large as these classical ones.", "With a U the couplings and magnons may still be too strong. Classical spins order too low, which can hide that in the temperature.", "The remaining notes are on the crystal's structure and ground state.", "r²SCAN+U can choose the wrong magnetic order, or give one to a crystal that really has none."], "caution": "Some of these results are doubtful; see the notes after them.", "values": {"neel_temperature_K": null}, "structure": {"cell": {"a": 13.157, "b": 7.59, "c": 7.815, "beta": 123.87}, "sites": [["K", "4i", 0.2367, 0, 0.7181], ["Pu", "2a", 0, 0, 0], ["Br", "4i", 0.2465, 0, 0.1523], ["Br", "8j", 0.0503, 0.2498, 0.2948]], "relaxed_in": "r²SCAN+U (U = 1 eV on Pu)", "starting_structure": "a calculated one, made by putting other elements into a structure from the Materials Project or the Crystallography Open Database and relaxing it with the learned potential PET-OMat"}, "ground_state": {"method": "r²SCAN+U", "program": "dft", "energy_above_hull_meV_per_atom": 13, "magnetic_order": "antiferromagnetic"}, "notes_on_the_results": {"notes": ["Because of the f moments of Pu, none of the figures below is given as a value.", "They are fitted to E = −Σ J e·e over pairs of unit vectors, so a positive J favours parallel spins. There are 4 couplings, out to 7.8 Å, which take in those of longer bonds. The fit misses the energies by 0.00 meV per spin, where those energies span 1.3 meV per spin. The spins are Pu 4.0 μB, by the orders' net moments. Spin–orbit coupling is left out, and the functional describes the f moments of Pu badly, so what follows may be far from the truth.", "The chief couplings in meV, each with the first atom's number of such neighbours and how their spins lie: Pu–Pu −0.44 (2 at 7.59 Å, opposed), −0.07 (4 at 7.59 Å, half opposed), +0.04 (2 at 7.81 Å, parallel), +0.12 (4 at 7.84 Å, half opposed).", "All of one atom's couplings add up to: Pu +0.95 meV. In such a sum each counts as positive where it favours this order. In the model, parallel spins lie 0.76 meV per spin above this order, with the structure held.", "Cooled in UppASD, the model ends in a spiral or canted state, under 0.01 meV per spin below this order. That gain is only 0.5% of the cooled state's energy. In that state the Pu–Pu pairs at 7.59 Å that are opposed in this order have a mean cosine of −0.84, and the Pu–Pu pairs at 7.84 Å that are opposed in this order have a mean cosine of −0.51. That is so near to this order that it counts as the same.", "In a classical Monte Carlo (UppASD) it orders at 0.99 K, against 3.7 K in mean field. In one direction its order has next to no stiffness, since its layers or chains are hardly coupled or since couplings cancel, and a lone layer or chain of such spins never quite orders. So the Monte Carlo's figure is only an estimate: the temperature at which the order spreads across the finite sample that was simulated, or across one of its layers. Whether and where the real crystal orders would depend on its anisotropy and on quantum fluctuations, which are left out. The Curie–Weiss temperature is −2.2 K for these classical spins.", "Magnons, by UppASD's linear spin-wave theory without anisotropy: their band is 0.71 meV wide, and long waves travel at 0.48 km/s in the fastest direction. The long waves' speed in the slowest direction couldn't be settled.", "The remaining notes are on the crystal's structure and ground state.", "The crystal lies 13 meV per atom above another structure of this formula, one from Alexandria in space group P2_1/c.", "The ground state's moments on plutonium are the spins alone, without the orbital moments that spin–orbit coupling brings. The real moments on plutonium, and their order, may be quite different, or they may vanish.", "The spins lie 7.6 Å or more apart and hardly couple, so they would be paramagnetic at all but the lowest temperatures."]}, "run_times": {"this_property": ["r²SCAN+U single point, 8 runs (spin-polarised): from 15 s (18 atoms, 18 k-points) to 68 s (36 atoms, 9 k-points) on 16 vCPUs, summing to 4.8 min.", "r²SCAN+U single point, 6 runs (18 atoms, 18 k-points, spin-polarised): 49 to 73 s each on 4 vCPUs (Intel Xeon), summing to 6.4 min.", "UppASD, classical Heisenberg Monte Carlo temperature scan with the model's ground state and spin waves (2 spins and 12 couplings per cell, supercells of some thousands of spins): 33 s on 16 vCPUs (Intel Xeon).", "Together these used 1.9 vCPU-hours."]}}